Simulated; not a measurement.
{"formula": "CoRh4Zn2Ge", "space_group": "P4/mmm", "property": "orbital make-up of the electronic states", "method": {"name": "r²SCAN, with Löwdin's projections of the states", "program": "our DFT code", "known_error": "In our tests on 61 crystals, our DFT code and VASP agreed within 0.05 eV on a centre and 1 point on a share nine times in ten, but another choice of orbitals often changes a share by 10 to 60% of itself, and typically moves a centre by 0.1 eV, or by 0.3 for an early metal's d and 0.7 for a metal's p."}, "notes": ["Our DFT code projects the states on free atoms' orbitals, made orthogonal by Löwdin's method, and our own script averages over energy, so counts and shares are approximate.", "A shell's centre is the mean energy of the middle 80% of its filled states, over all its element's atoms, and its marks are the means around their 10% and 90% points. Its count includes its share of the bonds, so a formally empty shell has one too.", "In our tests against measurement (in arXiv:1505.05245 and arXiv:2007.11150), r²SCAN put the d states of Zn and Cd 1.6 to 3.2 eV too high.", "Energies are from the Fermi level, and states are counted down to −12 eV, or −17 for Zn 3d, Ge 4s and Ge 4p. A shell may have gaps between its marks, so its centre is a mean and needn't be a level. Weight in a distant band can pull a mark far out, and the centre too.", "Densities of states are of both spins, and are converged to about 5%, except beside narrow peaks and in dips. Those at the Fermi level are averaged over about 0.1 eV, so beside a steep edge they take in its tail.", "The rest of the states lies in shells that aren't named, such as most elements' outer s, or in no orbital, as between the atoms. Most metals' empty p shells aren't projected on, so their neighbours' counts and shares take in part of that weight.", "The remaining notes are on the crystal's structure and ground state.", "r²SCAN puts the magnetic metals Cr, Fe and Co too low in energy beside many of their compounds, so one that has been made can seem unstable, most of all where that element is among its competing phases.", "r²SCAN can give a metal moments that are too large, or that the real one lacks, and can choose the wrong order."], "structure": {"cell": {"a": 4.224, "c": 5.935}, "sites": [["Co", "1a", 0, 0, 0], ["Rh", "4i", 0, 0.5, 0.2541], ["Zn", "1b", 0, 0, 0.5], ["Zn", "1c", 0.5, 0.5, 0], ["Ge", "1d", 0.5, 0.5, 0.5]], "relaxed_in": "r²SCAN", "starting_structure": "a calculated one from the Open Quantum Materials Database"}, "values": {"filled_shells": {"Co 3d": {"electrons_per_atom": 7.5, "centre_eV": -3.09, "lower_mark_eV": -4.9, "upper_mark_eV": -0.6}, "Rh 4d": {"electrons_per_atom": 8.6, "centre_eV": -2.69, "lower_mark_eV": -5.4, "upper_mark_eV": -1.0}, "Zn 3d": {"electrons_per_atom": 10.0, "centre_eV": -7.29, "lower_mark_eV": -7.5, "upper_mark_eV": -6.2}, "Ge 4s": {"electrons_per_atom": 1.4, "centre_eV": -9.95, "lower_mark_eV": -11.1, "upper_mark_eV": -4.5}, "Ge 4p": {"electrons_per_atom": 2.9, "centre_eV": -4.81, "lower_mark_eV": -7.5, "upper_mark_eV": -1.8}}, "states_at_the_fermi_level_per_eV_per_atom": 0.25, "mean_states_per_eV_per_atom_in_ranges_from_the_fermi_level": {"−1.5 to 0 eV": 0.86, "−0.3 to 0 eV": 0.34, "0 to 0.3 eV": 0.32, "0 to 1.5 eV": 0.53}, "shares_at_the_fermi_level_percent": {"Rh 4d": 61, "Co 3d": 19, "Ge 4p": 5, "Ge 4s": 1, "Zn 3d": 1, "the rest": 13}, "states_at_the_fermi_level_per_eV_per_atom_of_its_element": {"Co 3d": 0.39, "Rh 4d": 0.31, "Zn 3d": 0.008, "Ge 4s": 0.022, "Ge 4p": 0.092}}, "ground_state": {"method": "r²SCAN", "program": "our DFT code", "energy_above_hull_meV_per_atom": 48, "magnetic_order": "ferromagnetic"}, "notes_on_the_results": {"notes": ["Within 1.5 eV of the Fermi level the density of states, per eV and atom and averaged over about 0.1 eV, is highest (1.33) at the lower end of that range. Within 1.5 eV of the Fermi level it is lowest (0.25) at +0.05 eV."]}, "run_times": {"this_property": ["Our DFT code, r²SCAN single point with density of states (8 atoms, 486 k-points, 2,816-point k-mesh for the density of states, spin-polarised): 39 s on 16 vCPUs (AMD EPYC)."]}}